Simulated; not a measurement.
{"material": "Si₀.₆₅₆₂₅Ge₀.₃₄₃₇₅/Si₀.₈₇₅Ge₀.₁₂₅ on Si(001)", "family": "junctions of silicon, germanium and tin", "design": {"substrate": "Si", "face": "001", "first": "Si0.65625Ge0.34375", "second": "Si0.875Ge0.125"}, "junction": "Si₀.₆₅₆₂₅Ge₀.₃₄₃₇₅/Si₀.₈₇₅Ge₀.₁₂₅ on Si(001)", "substrate": "Si", "face": "001", "method": "VASP. Each layer is strained to the substrate's lattice and relaxed in r²SCAN+rVV10. Its band edges are HSE06's, plus the shift that spin–orbit coupling gives the valence edge in r²SCAN. A superlattice of the two, relaxed in r²SCAN, lines them up. An alloy's conduction edge is the centre of its lowest unfolded valley. Its valence edge comes from the centre of its cell's three top levels, split again by the standard three-band formula, with its parents' calculated splitting under this strain and the cell's own strength of spin–orbit coupling.", "check_against_measurements": {"summary": "Against 19 measured junctions on (001), the barrier for holes missed by 0.10 eV on average, which passed narrowly. Most were measured by only one laboratory each, 17 have pure silicon as one side, and only three differ in tin, by up to 10%. The four barriers for electrons all join silicon to alloys with at most 35% germanium, so those in germanium-rich or tin alloys are unchecked, as are junctions of germanium with its tin alloys, the (110) face and the gaps.", "properties": {"barrier for holes": {"bar": "met", "least_change_taken_as_resolved": "0.2 eV"}, "barrier for electrons": {"bar": "missed, with only four measured junctions against the six needed, though those were 0.05 eV off on average", "least_change_taken_as_resolved": "0.2 eV"}}}, "limits": "The atoms are at rest and the interfaces abrupt. Each layer is taken as coherent and uniform, whether or not it could be grown so. This method's gaps are mostly too small, by up to about 0.3 eV in cubic III–V compounds, 0.5 in cubic II–VI ones and 0.9 in ZnO, so it can close a narrow gap that is really open. Against the centre of the top levels in cells of 256 atoms, in r²SCAN without spin–orbit coupling, an alloy's valence edge was mostly within 0.04 eV, but up to 0.12 too low in alloys of very unlike anions, whose highest, partly localised level lay up to 0.18 above it. The small cell also mixes the valleys, so the conduction edge can lie 0.3 eV above the cell's lowest level, and is then uncertain by about 0.1.", "definition": "A barrier is the step in energy that a carrier meets in passing from the first layer into the second, as the mean of the superlattice's two interfaces. For electrons it is the second layer's conduction edge less the first's, and for holes the first layer's valence edge less the second's.", "barriers_eV": {"HSE06": {"electrons": -0.08, "holes": 0.208}, "HSE06 with spin–orbit coupling": {"electrons": -0.08, "holes": 0.227}}, "alignment_as_calculated": "of type II, with electrons in the second layer and holes in the first, whose edges lie 0.80 eV apart, though its smaller barrier is near enough to zero for the method's error to change the type", "first_layer": {"material": "Si0.65625Ge0.34375", "cell": "one special quasirandom structure of 32 atoms", "unstrained_a_by_Vegards_law_A": 5.507, "mean_strain_in_plane_percent": -1.36, "strain_along_growth_axis_percent": 0.82, "mean_tensile_stress_in_plane_GPa": -2.2, "mean_bond_lengths_A": {"Ge–Ge": 2.421, "Si–Ge": 2.379, "Si–Si": 2.346}, "band_gap_eV": {"HSE06": 0.922, "HSE06 with spin–orbit coupling": 0.875}, "HSE06_valleys_above_conduction_edge_eV": {"Δ": [0.0, 0.0, 0.18], "X": [0.13, 0.13, 0.27], "L": [0.77, 0.76, 0.75, 0.77], "Γ": [2.11]}, "splitting_of_top_two_valence_bands_from_its_parents_under_this_strain_eV": 0.068, "small_cells_own_highest_level_above_the_valence_edge_eV": -0.002, "structure_before_relaxing": {"cell_A": [[7.682, 0.0, 0.0], [0.0, 7.682, 0.0], [0.0, 0.0, 11.157]], "symbols": ["Si", "Si", "Si", "Ge", "Si", "Si", "Si", "Si", "Ge", "Ge", "Ge", "Si", "Ge", "Si", "Si", "Si", "Si", "Ge", "Ge", "Si", "Si", "Si", "Si", "Ge", "Ge", "Si", "Ge", "Si", "Si", "Si", "Ge", "Si"], "positions_A": [[0.0, 0.0, 0.697], [1.92, 0.0, 2.092], [1.92, 1.92, 3.487], [0.0, 1.92, 4.881], [0.0, 0.0, 6.276], [1.92, 0.0, 7.67], [1.92, 1.92, 9.065], [0.0, 1.92, 10.46], [0.0, 3.841, 0.697], [1.92, 3.841, 2.092], [1.92, 5.762, 3.487], [0.0, 5.762, 4.881], [0.0, 3.841, 6.276], [1.92, 3.841, 7.67], [1.92, 5.762, 9.065], [0.0, 5.762, 10.46], [3.841, 0.0, 0.697], [5.762, 0.0, 2.092], [5.762, 1.92, 3.487], [3.841, 1.92, 4.881], [3.841, 0.0, 6.276], [5.762, 0.0, 7.67], [5.762, 1.92, 9.065], [3.841, 1.92, 10.46], [3.841, 3.841, 0.697], [5.762, 3.841, 2.092], [5.762, 5.762, 3.487], [3.841, 5.762, 4.881], [3.841, 3.841, 6.276], [5.762, 3.841, 7.67], [5.762, 5.762, 9.065], [3.841, 5.762, 10.46]]}, "structure_after_relaxing": {"cell_A": [[7.682, 0.0, 0.0], [0.0, 7.682, 0.0], [0.0, 0.0, 11.105]], "symbols": ["Si", "Si", "Si", "Ge", "Si", "Si", "Si", "Si", "Ge", "Ge", "Ge", "Si", "Ge", "Si", "Si", "Si", "Si", "Ge", "Ge", "Si", "Si", "Si", "Si", "Ge", "Ge", "Si", "Ge", "Si", "Si", "Si", "Ge", "Si"], "positions_A": [[0.033, 0.007, 0.662], [1.925, 0.021, 2.061], [1.949, 1.885, 3.474], [0.029, 1.89, 4.866], [0.002, -0.021, 6.277], [1.921, -0.007, 7.635], [1.9, 1.914, 8.992], [0.001, 1.896, 10.369], [-0.017, 3.835, 0.662], [1.92, 3.821, 2.112], [1.921, 5.802, 3.504], [0.0, 5.789, 4.894], [0.01, 3.862, 6.278], [1.944, 3.847, 7.666], [1.927, 5.768, 9.018], [0.028, 5.786, 10.396], [3.809, -0.02, 0.678], [5.759, -0.009, 2.031], [5.731, 1.934, 3.473], [3.812, 1.915, 4.888], [3.837, 0.006, 6.261], [5.761, 0.019, 7.609], [5.782, 1.905, 8.991], [3.841, 1.891, 10.373], [3.859, 3.864, 0.68], [5.763, 3.849, 2.083], [5.761, 5.748, 3.503], [3.841, 5.765, 4.915], [3.829, 3.833, 6.262], [5.737, 3.82, 7.64], [5.755, 5.775, 9.019], [3.813, 5.79, 10.401]]}}, "second_layer": {"material": "Si0.875Ge0.125", "cell": "one special quasirandom structure of 32 atoms", "unstrained_a_by_Vegards_law_A": 5.459, "mean_strain_in_plane_percent": -0.49, "strain_along_growth_axis_percent": 0.29, "mean_tensile_stress_in_plane_GPa": -0.7, "mean_bond_lengths_A": {"Ge–Ge": 2.422, "Si–Ge": 2.383, "Si–Si": 2.35}, "band_gap_eV": {"HSE06": 1.05, "HSE06 with spin–orbit coupling": 1.022}, "HSE06_valleys_above_conduction_edge_eV": {"Δ": [0.0, 0.0, 0.07], "X": [0.08, 0.12, 0.16], "L": [0.98, 0.98, 0.99, 0.98], "Γ": [2.13]}, "splitting_of_top_two_valence_bands_from_its_parents_under_this_strain_eV": 0.032, "small_cells_own_highest_level_above_the_valence_edge_eV": -0.001, "structure_before_relaxing": {"cell_A": [[7.682, 0.0, 0.0], [0.0, 7.682, 0.0], [0.0, 0.0, 10.969]], "symbols": ["Si", "Si", "Si", "Si", "Si", "Si", "Si", "Si", "Si", "Si", "Si", "Si", "Si", "Si", "Si", "Si", "Si", "Si", "Si", "Ge", "Si", "Ge", "Si", "Ge", "Si", "Si", "Si", "Si", "Si", "Si", "Ge", "Si"], "positions_A": [[0.0, 0.0, 0.686], [1.92, 0.0, 2.057], [1.92, 1.92, 3.428], [0.0, 1.92, 4.799], [0.0, 0.0, 6.17], [1.92, 0.0, 7.541], [1.92, 1.92, 8.912], [0.0, 1.92, 10.283], [0.0, 3.841, 0.686], [1.92, 3.841, 2.057], [1.92, 5.762, 3.428], [0.0, 5.762, 4.799], [0.0, 3.841, 6.17], [1.92, 3.841, 7.541], [1.92, 5.762, 8.912], [0.0, 5.762, 10.283], [3.841, 0.0, 0.686], [5.762, 0.0, 2.057], [5.762, 1.92, 3.428], [3.841, 1.92, 4.799], [3.841, 0.0, 6.17], [5.762, 0.0, 7.541], [5.762, 1.92, 8.912], [3.841, 1.92, 10.283], [3.841, 3.841, 0.686], [5.762, 3.841, 2.057], [5.762, 5.762, 3.428], [3.841, 5.762, 4.799], [3.841, 3.841, 6.17], [5.762, 3.841, 7.541], [5.762, 5.762, 8.912], [3.841, 5.762, 10.283]]}, "structure_after_relaxing": {"cell_A": [[7.682, 0.0, 0.0], [0.0, 7.682, 0.0], [0.0, 0.0, 10.95]], "symbols": ["Si", "Si", "Si", "Si", "Si", "Si", "Si", "Si", "Si", "Si", "Si", "Si", "Si", "Si", "Si", "Si", "Si", "Si", "Si", "Ge", "Si", "Ge", "Si", "Ge", "Si", "Si", "Si", "Si", "Si", "Si", "Ge", "Si"], "positions_A": [[0.004, 0.0, 0.683], [1.913, -0.003, 2.058], [1.897, 1.924, 3.397], [0.007, 1.924, 4.779], [0.028, -0.001, 6.129], [1.913, -0.007, 7.528], [1.898, 1.921, 8.876], [0.005, 1.925, 10.267], [0.007, 3.842, 0.688], [1.913, 3.845, 2.058], [1.916, 5.758, 3.423], [0.004, 5.758, 4.786], [0.004, 3.841, 6.149], [1.914, 3.848, 7.529], [1.916, 5.761, 8.902], [0.027, 5.759, 10.289], [3.837, -0.019, 0.709], [5.769, -0.007, 2.053], [5.785, 1.92, 3.401], [3.834, 1.923, 4.78], [3.813, -0.021, 6.154], [5.768, 0.017, 7.506], [5.785, 1.944, 8.895], [3.838, 1.925, 10.269], [3.834, 3.861, 0.714], [5.769, 3.849, 2.053], [5.765, 5.762, 3.428], [3.837, 5.757, 4.787], [3.837, 3.86, 6.175], [5.769, 3.824, 7.508], [5.764, 5.736, 8.924], [3.813, 5.759, 10.292]]}}, "superlattice_before_relaxing": {"cell_A": [[7.682, 0.0, 0.0], [0.0, 7.682, 0.0], [0.0, 0.0, 33.081]], "symbols": ["Si", "Si", "Si", "Ge", "Si", "Si", "Si", "Si", "Ge", "Ge", "Ge", "Si", "Ge", "Si", "Si", "Si", "Si", "Ge", "Ge", "Si", "Si", "Si", "Si", "Ge", "Ge", "Si", "Ge", "Si", "Si", "Si", "Ge", "Si", "Si", "Si", "Si", "Ge", "Ge", "Ge", "Ge", "Si", "Si", "Ge", "Ge", "Si", "Ge", "Si", "Ge", "Si", "Si", "Si", "Si", "Si", "Si", "Si", "Si", "Si", "Si", "Si", "Si", "Si", "Si", "Si", "Si", "Si", "Si", "Si", "Si", "Ge", "Si", "Ge", "Si", "Ge", "Si", "Si", "Si", "Si", "Si", "Si", "Ge", "Si", "Si", "Si", "Si", "Si", "Si", "Si", "Si", "Si", "Si", "Si", "Si", "Ge", "Si", "Si", "Si", "Si"], "positions_A": [[0.033, 0.007, 0.662], [1.925, 0.021, 2.061], [1.949, 1.885, 3.474], [0.029, 1.89, 4.866], [0.002, 7.661, 6.277], [1.921, 7.675, 7.635], [1.9, 1.914, 8.992], [0.001, 1.896, 10.369], [7.665, 3.835, 0.662], [1.92, 3.821, 2.112], [1.921, 5.802, 3.504], [0.0, 5.789, 4.894], [0.01, 3.862, 6.278], [1.944, 3.847, 7.666], [1.927, 5.768, 9.018], [0.028, 5.786, 10.396], [3.809, 7.662, 0.678], [5.759, 7.673, 2.031], [5.731, 1.934, 3.473], [3.812, 1.915, 4.888], [3.837, 0.006, 6.261], [5.761, 0.019, 7.609], [5.782, 1.905, 8.991], [3.841, 1.891, 10.373], [3.859, 3.864, 0.68], [5.763, 3.849, 2.083], [5.761, 5.748, 3.503], [3.841, 5.765, 4.915], [3.829, 3.833, 6.262], [5.737, 3.82, 7.64], [5.755, 5.775, 9.019], [3.813, 5.79, 10.401], [0.033, 0.007, 11.766], [1.925, 0.021, 13.166], [1.949, 1.885, 14.579], [0.029, 1.89, 15.971], [7.665, 3.835, 11.767], [1.92, 3.821, 13.217], [1.921, 5.802, 14.609], [0.0, 5.789, 15.999], [3.809, 7.662, 11.783], [5.759, 7.673, 13.136], [5.731, 1.934, 14.577], [3.812, 1.915, 15.992], [3.859, 3.864, 11.784], [5.763, 3.849, 13.188], [5.761, 5.748, 14.608], [3.841, 5.765, 16.019], [0.004, 0.0, 17.34], [1.913, 7.679, 18.715], [1.897, 1.924, 20.054], [0.007, 1.924, 21.436], [0.028, 7.681, 22.786], [1.913, 7.675, 24.185], [1.898, 1.921, 25.533], [0.005, 1.925, 26.924], [0.007, 3.842, 17.345], [1.913, 3.845, 18.715], [1.916, 5.758, 20.08], [0.004, 5.758, 21.443], [0.004, 3.841, 22.806], [1.914, 3.848, 24.186], [1.916, 5.761, 25.559], [0.027, 5.759, 26.946], [3.837, 7.663, 17.366], [5.769, 7.675, 18.71], [5.785, 1.92, 20.059], [3.834, 1.923, 21.437], [3.813, 7.661, 22.811], [5.768, 0.017, 24.163], [5.785, 1.944, 25.552], [3.838, 1.925, 26.926], [3.834, 3.861, 17.372], [5.769, 3.849, 18.71], [5.765, 5.762, 20.085], [3.837, 5.757, 21.444], [3.837, 3.86, 22.832], [5.769, 3.824, 24.166], [5.764, 5.736, 25.581], [3.813, 5.759, 26.949], [0.004, 0.0, 28.289], [1.913, 7.679, 29.664], [1.897, 1.924, 31.003], [0.007, 1.924, 32.386], [0.007, 3.842, 28.295], [1.913, 3.845, 29.665], [1.916, 5.758, 31.03], [0.004, 5.758, 32.393], [3.837, 7.663, 28.316], [5.769, 7.675, 29.659], [5.785, 1.92, 31.008], [3.834, 1.923, 32.386], [3.834, 3.861, 28.321], [5.769, 3.849, 29.66], [5.765, 5.762, 31.035], [3.837, 5.757, 32.394]]}, "superlattice_after_relaxing": {"cell_A": [[7.682, 0.0, 0.0], [0.0, 7.682, 0.0], [0.0, 0.0, 33.081]], "symbols": ["Si", "Si", "Si", "Ge", "Si", "Si", "Si", "Si", "Ge", "Ge", "Ge", "Si", "Ge", "Si", "Si", "Si", "Si", "Ge", "Ge", "Si", "Si", "Si", "Si", "Ge", "Ge", "Si", "Ge", "Si", "Si", "Si", "Ge", "Si", "Si", "Si", "Si", "Ge", "Ge", "Ge", "Ge", "Si", "Si", "Ge", "Ge", "Si", "Ge", "Si", "Ge", "Si", "Si", "Si", "Si", "Si", "Si", "Si", "Si", "Si", "Si", "Si", "Si", "Si", "Si", "Si", "Si", "Si", "Si", "Si", "Si", "Ge", "Si", "Ge", "Si", "Ge", "Si", "Si", "Si", "Si", "Si", "Si", "Ge", "Si", "Si", "Si", "Si", "Si", "Si", "Si", "Si", "Si", "Si", "Si", "Si", "Ge", "Si", "Si", "Si", "Si"], "positions_A": [[0.028, 0.006, 0.68], [1.93, 0.016, 2.064], [1.953, 1.885, 3.475], [0.031, 1.889, 4.869], [0.003, 7.663, 6.285], [1.921, 7.676, 7.641], [1.901, 1.913, 8.995], [0.002, 1.897, 10.368], [7.659, 3.838, 0.679], [1.923, 3.828, 2.117], [1.923, 5.804, 3.516], [0.001, 5.791, 4.905], [0.011, 3.861, 6.284], [1.945, 3.847, 7.672], [1.927, 5.769, 9.022], [0.029, 5.785, 10.397], [3.814, 7.656, 0.676], [5.754, 7.674, 2.044], [5.727, 1.935, 3.484], [3.81, 1.915, 4.897], [3.836, 0.007, 6.27], [5.761, 0.021, 7.615], [5.782, 1.906, 8.995], [3.84, 1.889, 10.376], [3.865, 3.875, 0.686], [5.761, 3.852, 2.099], [5.76, 5.75, 3.517], [3.84, 5.766, 4.927], [3.829, 3.833, 6.271], [5.737, 3.82, 7.645], [5.754, 5.776, 9.023], [3.811, 5.791, 10.405], [0.034, 0.008, 11.763], [1.918, 0.023, 13.172], [1.943, 1.885, 14.591], [0.021, 1.911, 15.992], [7.667, 3.834, 11.767], [1.92, 3.818, 13.221], [1.916, 5.8, 14.61], [-0.002, 5.768, 16.01], [3.808, 7.662, 11.791], [5.765, 7.674, 13.136], [5.736, 1.936, 14.575], [3.819, 1.911, 15.986], [3.858, 3.863, 11.786], [5.764, 3.849, 13.184], [5.767, 5.747, 14.603], [3.843, 5.768, 16.004], [-0.005, -0.027, 17.382], [1.923, 7.671, 18.72], [1.898, 1.925, 20.047], [0.011, 1.925, 21.433], [0.029, 7.678, 22.778], [1.912, 7.674, 24.181], [1.896, 1.922, 25.526], [0.005, 1.928, 26.916], [0.005, 3.865, 17.363], [1.923, 3.85, 18.71], [1.928, 5.754, 20.084], [0.003, 5.754, 21.432], [0.005, 3.842, 22.801], [1.912, 3.847, 24.181], [1.917, 5.758, 25.553], [0.03, 5.756, 26.939], [3.845, 7.683, 17.36], [5.758, 7.679, 18.729], [5.784, 1.924, 20.067], [3.831, 1.925, 21.438], [3.813, 7.662, 22.811], [5.77, 0.017, 24.159], [5.787, 1.945, 25.546], [3.837, 1.927, 26.919], [3.835, 3.837, 17.342], [5.759, 3.842, 18.708], [5.753, 5.756, 20.085], [3.838, 5.754, 21.454], [3.836, 3.858, 22.834], [5.77, 3.823, 24.16], [5.765, 5.733, 25.577], [3.811, 5.755, 26.943], [0.006, 0.001, 28.27], [1.911, 7.682, 29.647], [1.895, 1.917, 31.001], [-0.003, 1.895, 32.372], [0.008, 3.841, 28.291], [1.91, 3.843, 29.665], [1.91, 5.768, 31.015], [0.005, 5.79, 32.387], [3.835, 7.663, 28.301], [5.772, 7.674, 29.63], [5.788, 1.908, 30.986], [3.845, 1.897, 32.365], [3.834, 3.861, 28.322], [5.772, 3.851, 29.659], [5.772, 5.778, 31.02], [3.836, 5.789, 32.358]]}, "run_times": ["r²SCAN+rVV10 relaxation of a strained layer in VASP, 2 runs (32 atoms): 632 to 1,036 s each on 16 vCPUs (AMD EPYC, Intel Xeon).", "r²SCAN and HSE06 levels of a strained layer in VASP, 2 runs (32 atoms): 923 to 1,057 s each on 16 vCPUs (AMD EPYC, Intel Xeon).", "r²SCAN levels of a strained layer, without and with spin–orbit coupling, in VASP, 2 runs (32 atoms): 376 to 632 s each on 16 vCPUs (Intel Xeon).", "r²SCAN relaxation of the superlattice in VASP (96 atoms): 724 s on 60 vCPUs (AMD EPYC)."]}